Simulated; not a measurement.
{"formula": "Cs2HfGe3O9", "space_group": "P6_3/m", "property": "lattice thermal conductivity", "of": {"temperature_K": 600}, "method": {"name": "the phonons' Boltzmann equation with three-phonon, four-phonon and isotope scattering, and wave-like tunnelling between branches, on forces from r²SCAN", "program": "The DFT code, phono3py 4.13 and FourPhonon 1.3, with our own scripts for the force constants", "known_error": "In our tests near 300 K, some in PBEsol, crystals that were too anharmonic for this method or had imaginary modes came out at 0.3 to 4 times the measured value."}, "notes": ["The crystal is taken as perfectly ordered, and any mixing of its elements on one kind of site, as in a solid solution, would usually lower the conductivity, and greatly if their masses differ widely.", "An element's sites are numbered in the order in which the structure lists them.", "Wavevectors q are in the reciprocal axes of the conventional cell.", "The values leave out spin–orbit coupling.", "The remaining notes are on the crystal's structure and ground state.", "The gap in r²SCAN is typically 20 to 30% too narrow, by our tests."], "caution": "Some of these results are doubtful; see the notes after them.", "values": {"conductivity_W_per_m_K": null}, "structure": {"cell": {"a": 7.364, "c": 10.662}, "sites": [["Cs", "4f", "1/3", "2/3", 0.0591], ["Hf", "2b", 0, 0, 0], ["Ge", "6h", 0.3777, 0.1397, 0.25], ["O", "6h", 0.4937, 0.4164, 0.25], ["O", "12i", 0.0366, 0.7893, 0.6113]], "relaxed_in": "r²SCAN", "starting_structure": "a guess, made by putting other elements into another crystal's structure, and relaxing or resizing it with learned potentials"}, "ground_state": {"method": "r²SCAN", "program": "dft", "energy_above_hull_meV_per_atom": 0, "magnetic_order": "none"}, "notes_on_the_results": {"notes": ["The conductivity isn't settled, since the calculation gives its phonons a mean width of 10.2% of their frequencies, which is too wide for the method, whose limit is 8%. That width may be the method's error, since the crystal has stiff bonds, with phonons up to 959 cm⁻¹, and where such bonds swing, as in a molecular ion, this method can overstate four-phonon scattering. Without four-phonon scattering, whose calculated rates are unsure once they are so high, the mean width would be 5.1%. The fitted force constants give no imaginary phonon.", "The solution itself came to 0.87 W/(m K), as a mean over directions. That and the figures below may be far off, and count as no values. In our tests, crystals that were too anharmonic mostly came out at 0.4 to 0.9 times their measured conductivities, but CuI at 4 times. The force constants were fitted to the forces in 48 randomly displaced supercells, with Born charges found by perturbation theory with r²SCAN.", "By direction, the solution came to 0.82 W/(m K) in the plane of a and b, and 0.97 along c.", "The heat capacity is 2.28 MJ/(m³ K). In displacements as large as classical thermal motion's, the cubic forces are 23% of the harmonic ones. The strongest bonds set that figure, which says little of a loosely held atom. Over all the modes, most of which carry little heat, the phonons' widths are on average 10.2% of their frequencies, and would be 5.1% without four-phonon scattering. Four-phonon collisions make 35% of the scattering of those that carry the heat.", "Half of the heat is carried by phonons below 37 cm⁻¹, and nine tenths below 283, in a spectrum that reaches 959 and whose widest gap runs from 530 to 752. Half is carried by free paths of over 6.2 nm, in modes that hold 0.36% of the heat capacity. Half is carried by phonons that are faster than 2.3 km/s, and half by those that live longer than 1.7 ps. These medians follow whichever modes still carry the heat, so more scattering can raise them.", "By frequency, in steps of 50 cm⁻¹ from zero, the shares of the heat are 59, 16, 7, 3, 4, 3, 2 and 2%, with 5% above 400. By branch, counted from the lowest at each wavevector, the first 6 carry 15, 23, 21, 1, 1 and 2%, and the other 84 together 38%.", "These are the 8 modes with the largest shares of the heat on this mesh of 245 wavevectors, each with its number of equivalent wavevectors, its frequency, speed and lifetime, and their joint share: branch 3 at q = (1/7, 0, 0), ×6, 34 cm⁻¹, 4.3 km/s, 4.5 ps, 8.9%; branch 2 at q = (1/7, 0, 0), ×6, 21 cm⁻¹, 2.6 km/s, 11 ps, 7.7%; branch 2 at q = (1/7, 0, 1/5), ×12, 26 cm⁻¹, 2.4 km/s, 6.9 ps, 7.1%; branch 3 at q = (0, 0, 1/5), ×2, 32 cm⁻¹, 4.7 km/s, 7.8 ps, 5.5%; branch 1 at q = (1/7, 0, 1/5), ×12, 26 cm⁻¹, 2.3 km/s, 5.3 ps, 5.0%; branch 3 at q = (1/7, 0, 1/5), ×12, 45 cm⁻¹, 4.0 km/s, 1.6 ps, 4.5%; branch 1 at q = (1/7, 0, 0), ×6, 20 cm⁻¹, 2.6 km/s, 5.0 ps, 3.5%; branch 1 at q = (0, 0, 1/5), ×2, 17 cm⁻¹, 2.8 km/s, 10 ps, 2.6%. The modes nearest Γ also stand for the longer waves that the mesh misses, so their shares, and those of the lowest frequencies, depend on the mesh. The four-phonon rates are sampled at random, so the lifetime and share of a mode that is scattered mostly that way can be far off.", "It would be 32% higher without four-phonon scattering, the same with one isotope of each element, and the same by relaxation times, which treat every collision as resisting the flow. Tunnelling between modes gives 58% of it, or 0.51 W/(m K), which is left out of the shares of the heat above. Our own correction for the longest sound waves, which phono3py's mesh samples poorly, gives 7% of the conductivity. In grains of 100 nm, whose walls scatter every phonon, it is 0.83 W/(m K), or 95% as much. That includes 0.51 W/(m K) of tunnelling, which was calculated again with the walls' scattering added to the modes' widths. Of the heat in those grains, tunnelling aside, half is carried below 45 cm⁻¹ and nine tenths below 302, and the lowest three branches carry 54%. With tunnelling, the conductivity within such a grain is 0.78 W/(m K) along a, 0.78 along b and 0.92 along c. Tunnelling isn't calculated again for the mean values without four-phonon scattering and with one isotope of each element, but is held at 0.51 W/(m K).", "By the fitted force constants, the lowest optical mode at Γ is 54 cm⁻¹, moving the atoms mostly perpendicular to c, with 95% of its kinetic energy on Cs; and the lowest mode of the waves that double the cell, at M, is 30 cm⁻¹, with 49% of its kinetic energy on O (26% on O2 and 23% on O1) and 35% on Hf. Under 40 cm⁻¹ the fit can be off by tens of cm⁻¹, and can hide a weak instability. A mode can be low because its atoms are heavy, so these shares needn't show which atom is held most loosely.", "At 600 K its phonons are strongly damped. Heat then also shifts their frequencies, which is left out, and can change the value by a third or more. The widths and the four-phonon share may be too high, and the conductivity too low, since the crystal has stiff bonds, with phonons up to 959 cm⁻¹, and where such bonds swing, as in a molecular ion, this method can overstate four-phonon scattering.", "A separate calculation of its harmonic spectrum, by frozen waves, found no imaginary mode at its own wavevectors."]}, "run_times": {"this_property": ["Drawing of randomly displaced supercells: 2 s on 4 vCPUs (AMD EPYC).", "r²SCAN single point, 50 runs: from 5 s (90 atoms, 2 k-points) to 60 s (150 atoms, 4 k-points) on 16 vCPUs, summing to 17 min.", "r²SCAN single point, 2 runs (90 atoms, 1 k-point): 41 s each on 4 vCPUs (Intel Xeon).", "r²SCAN DFPT permittivity and Born charges with their ground state (30 atoms, 3×3×3 k-mesh, further k-points of its own for the field's response): 28 s on 16 vCPUs (Intel Xeon).", "phono3py and FourPhonon, phonon Boltzmann transport with three-phonon scattering and randomly sampled four-phonon processes, after a fit of force constants to given forces (30 atoms, 245 three-phonon q-points): 4.3 min on 16 vCPUs (AMD EPYC).", "Together these used 5.9 vCPU-hours."]}}